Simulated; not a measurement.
{"formula": "RbSrSbS4", "space_group": "P2_1/m", "property": "spin–orbit splittings at the band edges", "method": {"name": "r²SCAN with spin–orbit coupling", "program": "dft", "known_error": "In our tests on 11 semiconductors with no atom heavier than tellurium, r²SCAN's split-off energies were typically 5% under the measured ones (in Carrier and Wei, arXiv:cond-mat/0403409), while its gaps are usually too narrow, and its spin splittings have had only one test against measurement (Sakano et al., arXiv:1205.3005)."}, "notes": ["The bands, and so the gap, were made self-consistent with spin–orbit coupling, with no atom moved.", "The crystal has an inversion, which with time reversal keeps every level twofold, so no band's spins are split.", "The remaining notes are on the crystal's structure and ground state.", "The gap in r²SCAN+rVV10 is typically 20 to 30% too narrow, by our tests."], "values": {"r²SCAN_gap_without_the_coupling_eV": 2.43, "r²SCAN_gap_with_the_coupling_eV": 2.43, "valence_top_at": "Γ", "conduction_bottom_at": "Γ", "valence_spin_splitting_meV": 0, "valence_spin_splitting_coefficient_α_eV_Å": 0, "conduction_spin_splitting_meV": 0, "conduction_spin_splitting_coefficient_α_eV_Å": 0}, "structure": {"cell": {"a": 7.032, "b": 6.941, "c": 8.934, "beta": 107.42}, "sites": [["Rb", "2e", 0.2338, 0.25, 0.4369], ["Sr", "2e", 0.266, 0.25, 0.9433], ["Sb", "2e", 0.7171, 0.25, 0.8154], ["S", "2e", 0.9155, 0.25, 0.0769], ["S", "2e", 0.9131, 0.25, 0.6474], ["S", "4f", 0.5021, 0.0111, 0.2263]], "relaxed_in": "r²SCAN+rVV10", "starting_structure": "a calculated one from the Alexandria database"}, "ground_state": {"method": "r²SCAN+rVV10", "program": "dft", "energy_above_hull_meV_per_atom": 14, "magnetic_order": "none"}, "notes_on_the_results": {"notes": ["Without the coupling, the valence edge at Γ has three levels within 181 meV. With it, the second pair of levels there lies 166 meV lower than the first, and the third 184 meV lower. The closest fit to one threefold level has a split-off energy of 7.2 meV. That doesn't count as a value, since unrelated levels can fit so small an energy by chance.", "Without the coupling, the conduction edge isn't a threefold level that lies clear of the other bands, so it gets no split-off energy."]}, "run_times": {"this_property": ["r²SCAN single point, 2 runs (14 atoms): 16 s (24 k-points) and 22 s (96 k-points) on 4 vCPUs.", "r²SCAN single point with band energies (14 atoms, 24 k-points, bands at 75 k-points): 19 s on 16 vCPUs (Intel Xeon).", "r²SCAN single point with band energies (14 atoms, 24 k-points, bands at 5 k-points): 11 s on 4 vCPUs (AMD EPYC).", "r²SCAN+SOC single point with band energies (14 atoms, 24 k-points, with a search for the band edges over many further k-points): 30 s on 16 vCPUs (Intel Xeon).", "Together these used 16 vCPU-minutes."]}}